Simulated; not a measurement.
{"formula": "Mg3FeO4", "space_group": "P-1", "property": "refractive index and optical absorption", "method": {"name": "r²SCAN+U by independent particles, moved to HSE06's gap, without excitons, local fields, phonons or spin–orbit coupling", "program": "dft", "known_error": "We have no test on magnets, and in our tests on 54 other crystals with direct gaps over 1.2 eV, it missed the refractive index measured below the gap by 3% on average."}, "notes": ["In a magnet one shift for all transitions is crude, and those within an ion's own shell, which colour many such crystals, are missing.", "The onsets share the error of HSE06's gap. In our tests on 44 magnetic insulators of 3d metals, HSE06 missed the measured gap, mostly an edge of absorption, by 0.7 eV on average, and was usually too wide.", "The remaining notes are on the crystal's structure and ground state.", "In our tests on oxides, the gap in r²SCAN with a U missed measured ones by 0.5 eV on average, and was about as often too wide as too narrow.", "r²SCAN+U can choose the wrong magnetic order, or give one to a crystal that really has none.", "With a U, an order of the d orbitals can distort a crystal far more than it really does."], "caution": "Some of these results are doubtful; see the notes after them.", "structure": {"cell": {"a": 2.995, "b": 4.239, "c": 6.015, "alpha": 90.36, "beta": 90.79, "gamma": 90.31}, "sites": [["Mg", "1a", 0, 0, 0], ["Mg", "2i", 0.4996, 0.5022, 0.2481], ["Fe", "1b", 0, 0, 0.5], ["O", "1c", 0, 0.5, 0], ["O", "1g", 0, 0.5, 0.5], ["O", "2i", 0.4896, 0.9971, 0.7593]], "relaxed_in": "r²SCAN+U (U = 2.5 eV on Fe)", "starting_structure": "a calculated one from the Open Quantum Materials Database"}, "values": {"refractive_index_at_long_wavelengths": 1.82, "electronic_permittivity": 3.31, "refractive_index_at_589_nm": 1.85, "refractive_index_at_589_nm_by_polarisation": {"at 10° from c": 1.83, "at 41° from a": 1.85, "at 42° from b": 1.87}, "birefringence_at_long_wavelengths": 0.029, "birefringence_at_589_nm": 0.035, "abbe_number": 37, "onset_of_direct_absorption_at_1_per_μm_eV": 3.81, "onset_above_band_gap_eV": 0.48, "onset_of_direct_absorption_at_10_per_μm_eV": 3.86, "direct_absorption_at_589_nm_per_μm": 0, "efficiency_of_an_ideal_solar_cell_0.5_μm_thick_by_direct_absorption_percent": 0.3}, "ground_state": {"method": "r²SCAN+U", "program": "dft", "energy_above_hull_meV_per_atom": 14, "magnetic_order": "antiferromagnetic"}, "notes_on_the_results": {"notes": ["Every transition is moved up by 0.58 eV, which makes the least direct gap 3.61 eV, as in HSE06. The band gap in HSE06 is 3.33 eV, and without phonons nothing is absorbed between the two.", "The transition across r²SCAN+U's least direct gap is forbidden or nearly so: its Kane energy 2|p|²/m is under 0.01 eV. No transition at that point up to 3.0 eV higher has a mean Kane energy of 1 eV.", "Some polarisation reaches 1 per μm at 3.80 eV, but from 4.30 to 4.69 eV none does, and only at 5.14 eV do they all. The first polarisation lies nearly perpendicular to the bc plane and the last at 29° from b, 59° apart. In between, the strongest absorption falls back to 0.08 per μm, at 4.36 eV.", "Up to 11 eV, the mean ε₂, smoothed by 0.1 eV, has peaks of 0.57 at 3.9 eV, 1.8 at 6.2 eV, 2.5 at 7.1 eV and 2.5 at 8.4 eV.", "A weaker band lies below the main absorption, and the onset at 1 per μm may be either's.", "The remaining notes are on the crystal's structure and ground state.", "The crystal's structure is within 0.1 Å of space group P2/m.", "The crystal's relaxation began in space group Pmmm with 8 atoms in the primitive cell, and didn't keep that symmetry.", "The lowest calculated mixture of competing phases rests on the fitted energy of Fe, with which that metal's compounds are usually off by 0.1 eV for each of its atoms, and seldom by over 0.3. Alloys and other metal-rich compounds of Fe are left out in r²SCAN+U, and one of them might lower the mixture."]}, "run_times": {"this_property": ["HSE06 single point with band energies, 2 runs (16 atoms, 48 k-points, bands at 6 k-points, spin-polarised): 31 to 44 s each on 16 vCPUs.", "PBEsol+U single point, 2 runs (16 atoms, 20 k-points, spin-polarised): 6 to 7 s each on 4 vCPUs.", "PBEsol+U search for the lowest filling of the orbitals (16 atoms, 20 k-points, spin-polarised, light settings): 6 s on 4 vCPUs (AMD EPYC).", "r²SCAN+U single point with independent-particle optics (16 atoms, 270 k-points, 119 bands, k·p interpolation between the k-points, spin-polarised): 85 s on 16 vCPUs (AMD EPYC).", "r²SCAN+U single point with independent-particle optics (16 atoms, 270 k-points, 1 k-point for the optics, 33 empty bands, spin-polarised): 49 s on 16 vCPUs (AMD EPYC).", "Together these used 57 vCPU-minutes."]}}